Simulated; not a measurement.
{"material": "amorphous SiO₂/largely crystalline HfO₂ with an oxide layer of 75% P and 25% Ba", "family": "dipole layers between amorphous silica and largely crystalline hafnia", "design": {"dopant": "P", "codopant": "Ba", "share": 25}, "added_cations_1e14_per_cm2": {"Ba": 1.81, "P": 5.44}, "method": "Learned potentials made this structure. NEP89 quenched the two films, and PET-MAD relaxed them, and then, with every mass set to 25 u, melted the middle of the stack at 5000 K, held it at 3200 K for 4.5 ps, cooled it to 1400 K in 9 ps and then to 100 K, and relaxed it. r²SCAN at 500 eV (PAW, Γ point, dipole correction) then relaxed it for up to 12 steps, towards 0.12 eV/Å. Atoms tagged 0 stayed where the potentials put them, and those tagged 2 moved as one body. The undoped stacks' and crystalline oxides' values were calculated beforehand in the DFT code, with the same PAW files. A threshold shift is the vacuum step of a blank, which is the same stack with a layer of HfO₂, less this stack's. In trials with P alone, no chain of bonds joined the silica to the hafnia in 3 of 16 cells. The shift of such a cell is that of two separate faces with the oxide between them, and not of a bonded gate stack.", "check_against_measurements": "This method missed its check: for six elements, differences between mean shifts were 0.32 V off, where 0.25 was allowed and predicting no change gives 0.44. That supports a large change's direction, and not its size. The other quantities are unchecked. No measured shift was compared for Ba. No measured shift was compared for P.", "limits": "There is no silicon channel, gate metal or fixed charge, and the layer was put at the interface by hand. The potentials have no explicit long-range electrostatics. PET-MAD's energies favour large dipoles more than r²SCAN's do, so it probably exaggerates differences between layers. The slab's free faces can set its gap. The melt's height is fixed by an assumed volume for each oxide, which the added thickness mostly repeats.", "note": "This is one small glass. Its step scatters from glass to glass by 0.6 to 1.2 V, depending on the layer, so only the mean of many is a prediction. A state's shares are as the DFT code divides it among the atoms, and another division would give other shares.", "zero_of_the_shifts": "The blank only adds HfO₂ to HfO₂, which should shift nothing, yet its vacuum step lies 0.26 ± 0.05 V from that of the stack with no layer, for an unknown cause. So the zero of these shifts is unsure by about that much, and those from the blank were mostly more negative than the measured ones.", "threshold_shift_of_all_cells_V": {"mean": -0.817, "standard_error": 0.097, "cells": 127, "mean_from_the_stack_with_no_layer": -0.553}, "r2SCAN": {"vacuum_step_hafnia_less_silica_eV": -2.526, "slab_gap_eV": 2.96, "highest_filled_state_shares": {"O": 0.94, "Si": 0.04, "Hf": 0.0, "P": 0.0, "Ba": 0.02}, "lowest_empty_state_shares": {"O": 0.39, "Si": 0.0, "Hf": 0.61, "P": 0.0, "Ba": 0.0}, "threshold_shift_V": 1.436, "largest_force_left_eV_per_angstrom": 0.098, "dopants": {"Ba": {"effective_coordination_number": 5.58, "oxygen_bond_angstrom": 2.723, "share_of_its_oxygens_on_Si": 0.14, "share_of_its_oxygens_on_Hf": 0.5}, "P": {"effective_coordination_number": 3.86, "oxygen_bond_angstrom": 1.535, "share_of_its_oxygens_on_Si": 0.17, "share_of_its_oxygens_on_Hf": 0.57}}, "Si_O_Si_bridges": 45, "oxygens_on_one_Si": 6, "O_O_bonds": 0}, "structure_from_the_learned_potentials": {"cell_angstrom": [10.5, 10.5, 30.0], "elements": "O O O Si O O Si Si O O O O O O Si O O Si Si O O O Si O O Si Si Si Si O O O Si Si O O O O O O O O O Si O Si O O O O O O Si Si Si O Si O Si O Si O O Si O Si Si O O O O O O O Hf Hf O O O Hf O O O Hf O Hf Hf O O O O Hf O Hf O O Hf O Hf O Hf O O Hf O Hf O O O O O O Hf O O O O Hf Hf Hf O O O O O Hf O Hf O O O Hf Hf Hf O O Hf O Hf O O O O O P O P O O P O O O O Ba O O O O P O O P O O P O Ba O", "tags": "0101010001001100011110011111000000101000011100110011001110000000111100112121111221111222211111112111122221221222211122112221111212112112212211211111111111111111111111111", "positions_angstrom": [[1.491, 1.993, 8.693], [2.373, 4.121, 10.293], [9.067, 2.102, 5.187], [4.243, 3.928, 13.712], [9.126, 8.83, 7.345], [2.948, 4.681, 13.035], [10.117, 4.784, 8.069], [3.852, 3.66, 6.356], [1.049, 8.034, 7.411], [5.402, 8.28, 9.942], [8.272, 7.332, 5.344], [5.706, 0.946, 7.914], [7.552, 2.025, 9.699], [0.218, 10.177, 8.766], [5.2, 6.271, 6.97], [8.322, 10.027, 5.149], [3.523, 3.583, 7.916], [0.758, 0.868, 9.69], [2.042, 3.916, 11.895], [0.52, 4.273, 12.139], [8.102, 8.346, 11.246], [2.605, 4.09, 5.444], [10.39, 8.672, 8.347], [1.818, 0.025, 10.662], [9.409, 6.207, 11.648], [8.53, 1.98, 11.044], [6.682, 8.963, 10.7], [9.744, 4.682, 11.225], [1.323, 4.971, 5.818], [8.034, 4.657, 5.541], [4.728, 7.453, 5.965], [4.507, 6.543, 8.418], [7.152, 0.854, 8.665], [3.943, 8.838, 6.26], [2.728, 8.004, 10.076], [4.949, 4.838, 6.266], [10.127, 4.711, 9.648], [9.481, 3.463, 7.365], [6.614, 1.457, 5.468], [8.233, 0.871, 7.446], [0.058, 4.29, 5.079], [7.147, 10.034, 9.602], [4.922, 3.181, 12.412], [4.045, 7.947, 9.095], [1.112, 4.947, 7.446], [1.286, 8.006, 5.799], [10.073, 1.582, 10.502], [3.937, 2.115, 10.024], [4.82, 10.1, 5.834], [6.773, 6.34, 7.232], [8.615, 3.577, 11.473], [9.99, 7.693, 9.538], [9.26, 3.594, 5.748], [5.319, 1.043, 6.324], [2.783, 2.958, 9.19], [3.224, 9.024, 12.329], [3.986, 2.073, 11.637], [9.29, 6.03, 7.429], [9.034, 8.709, 5.72], [0.013, 8.662, 5.071], [8.076, 6.075, 6.348], [2.578, 8.879, 5.41], [1.52, 6.485, 5.321], [8.101, 0.973, 5.823], [5.606, 3.514, 17.249], [2.002, 8.985, 11.172], [9.627, 7.71, 11.116], [0.537, 8.429, 11.678], [3.565, 8.89, 7.84], [4.25, 2.17, 5.928], [4.986, 4.877, 14.756], [8.026, 1.013, 12.174], [6.849, 5.419, 24.223], [7.218, 4.201, 20.974], [4.137, 5.656, 24.323], [1.693, 8.471, 20.204], [0.785, 10.16, 20.989], [2.504, 1.9, 19.536], [4.624, 3.547, 20.737], [4.253, 1.754, 24.362], [8.161, 0.305, 24.365], [2.817, 7.084, 21.328], [3.365, 9.02, 19.318], [7.531, 6.259, 20.313], [2.969, 3.617, 16.727], [6.918, 7.347, 23.536], [1.354, 3.612, 22.754], [5.215, 7.369, 24.756], [10.434, 3.537, 24.342], [0.359, 3.752, 15.925], [1.468, 7.953, 14.8], [0.267, 5.292, 20.159], [10.378, 8.868, 16.514], [1.34, 5.231, 17.017], [8.208, 1.45, 21.977], [3.931, 4.967, 18.708], [9.511, 9.127, 24.158], [2.055, 4.512, 21.026], [3.893, 5.486, 20.666], [0.316, 7.179, 21.119], [9.239, 9.686, 20.554], [7.977, 8.105, 24.929], [8.264, 6.23, 22.392], [9.127, 5.156, 23.917], [5.644, 2.003, 22.929], [4.133, 2.88, 18.966], [2.667, 2.163, 23.281], [4.847, 5.444, 22.508], [9.088, 5.808, 19.109], [2.282, 5.069, 23.76], [2.931, 0.046, 24.522], [8.436, 9.06, 22.448], [6.339, 3.925, 22.775], [0.014, 9.011, 19.075], [3.381, 9.649, 22.077], [0.955, 4.039, 18.61], [10.21, 6.816, 24.402], [4.126, 8.983, 23.992], [4.721, 5.376, 16.707], [9.641, 7.604, 18.01], [4.584, 3.704, 24.837], [5.445, 0.064, 24.483], [7.972, 3.344, 23.821], [5.833, 8.707, 18.502], [6.042, 1.88, 18.928], [5.043, 8.971, 20.49], [6.432, 10.386, 20.799], [9.338, 1.848, 23.699], [9.227, 0.912, 19.552], [0.159, 0.399, 24.31], [2.967, 6.199, 16.48], [7.968, 2.41, 20.108], [6.781, 0.164, 22.857], [0.564, 2.119, 19.283], [5.606, 6.968, 20.625], [2.83, 7.397, 24.218], [1.64, 0.267, 22.789], [1.76, 1.737, 15.435], [1.246, 6.874, 23.011], [5.751, 8.818, 22.589], [0.366, 1.886, 22.225], [10.445, 5.073, 22.34], [0.788, 8.843, 23.125], [0.278, 1.68, 17.385], [6.68, 2.397, 17.53], [7.967, 3.03, 18.098], [3.144, 2.281, 15.962], [1.075, 6.64, 18.658], [9.436, 8.036, 14.31], [4.544, 9.74, 12.77], [9.742, 3.372, 20.285], [7.812, 7.999, 17.093], [8.246, 8.1, 19.809], [6.83, 1.403, 16.452], [3.222, 9.008, 16.4], [5.458, 7.306, 16.452], [4.51, 0.629, 12.099], [3.891, 2.563, 14.642], [9.787, 1.596, 15.056], [0.054, 7.894, 15.291], [2.454, 2.345, 12.145], [4.668, 9.75, 14.246], [0.274, 2.227, 15.939], [6.5, 6.214, 18.318], [3.775, 1.297, 16.896], [6.432, 7.618, 17.628], [10.38, 6.504, 16.229], [7.963, 10.384, 14.395], [5.891, 9.179, 12.176]]}, "structure_after_r2SCAN": {"cell_angstrom": [10.5, 10.5, 30.0], "elements": "O O O Si O O Si Si O O O O O O Si O O Si Si O O O Si O O Si Si Si Si O O O Si Si O O O O O O O O O Si O Si O O O O O O Si Si Si O Si O Si O Si O O Si O Si Si O O O O O O O Hf Hf O O O Hf O O O Hf O Hf Hf O O O O Hf O Hf O O Hf O Hf O Hf O O Hf O Hf O O O O O O Hf O O O O Hf Hf Hf O O O O O Hf O Hf O O O Hf Hf Hf O O Hf O Hf O O O O O P O P O O P O O O O Ba O O O O P O O P O O P O Ba O", "tags": "0101010001001100011110011111000000101000011100110011001110000000111100112121111221111222211111112111122221221222211122112221111212112112212211211111111111111111111111111", "positions_angstrom": [[1.491, 1.993, 8.693], [2.34, 4.124, 10.231], [9.067, 2.102, 5.187], [4.312, 4.126, 13.472], [9.126, 8.83, 7.345], [2.944, 4.789, 12.873], [10.117, 4.784, 8.069], [3.852, 3.66, 6.356], [1.049, 8.034, 7.411], [5.425, 8.304, 9.914], [8.272, 7.332, 5.344], [5.706, 0.946, 7.914], [7.529, 2.064, 9.658], [0.212, 10.181, 8.764], [5.2, 6.271, 6.97], [8.322, 10.027, 5.149], [3.523, 3.583, 7.916], [0.74, 0.882, 9.676], [2.033, 3.921, 11.82], [0.504, 4.19, 12.12], [8.102, 8.306, 11.202], [2.605, 4.09, 5.444], [10.39, 8.672, 8.347], [1.821, 0.079, 10.652], [9.493, 6.213, 11.668], [8.508, 2.02, 10.992], [6.712, 8.963, 10.672], [9.745, 4.684, 11.218], [1.323, 4.971, 5.818], [8.034, 4.657, 5.541], [4.728, 7.453, 5.965], [4.507, 6.543, 8.418], [7.152, 0.854, 8.665], [3.943, 8.838, 6.26], [2.769, 8.042, 10.096], [4.949, 4.838, 6.266], [10.127, 4.708, 9.647], [9.481, 3.463, 7.365], [6.614, 1.457, 5.468], [8.233, 0.871, 7.446], [0.058, 4.29, 5.079], [7.195, 10.038, 9.591], [4.989, 3.337, 12.205], [4.061, 7.955, 9.088], [1.112, 4.947, 7.446], [1.286, 8.006, 5.799], [10.053, 1.609, 10.478], [3.946, 2.13, 9.939], [4.82, 10.1, 5.834], [6.773, 6.34, 7.232], [8.581, 3.609, 11.45], [10.012, 7.707, 9.558], [9.26, 3.594, 5.748], [5.319, 1.043, 6.324], [2.763, 2.956, 9.152], [3.271, 9.168, 12.308], [4.062, 2.156, 11.532], [9.29, 6.03, 7.429], [9.034, 8.709, 5.72], [0.013, 8.662, 5.071], [8.076, 6.075, 6.348], [2.578, 8.879, 5.41], [1.52, 6.485, 5.321], [8.101, 0.973, 5.823], [5.458, 3.874, 16.904], [2.032, 9.046, 11.156], [9.657, 7.733, 11.146], [0.584, 8.469, 11.655], [3.565, 8.89, 7.84], [4.25, 2.17, 5.928], [5.006, 5.173, 14.45], [7.969, 1.036, 12.087], [6.592, 5.759, 23.785], [7.001, 4.549, 20.547], [3.88, 5.996, 23.885], [1.441, 8.783, 19.718], [0.542, 10.472, 20.547], [2.278, 2.301, 19.145], [4.417, 3.883, 20.368], [3.997, 2.093, 23.925], [7.904, 0.644, 23.927], [2.584, 7.444, 20.874], [3.117, 9.376, 18.878], [7.296, 6.6, 19.879], [2.859, 3.964, 16.321], [6.662, 7.686, 23.099], [1.098, 3.952, 22.316], [4.959, 7.709, 24.318], [10.178, 3.876, 23.904], [0.319, 4.035, 15.417], [1.32, 8.198, 14.466], [0.053, 5.63, 19.704], [10.091, 9.15, 16.017], [1.183, 5.551, 16.552], [7.968, 1.775, 21.533], [3.748, 5.274, 18.32], [9.255, 9.467, 23.72], [1.814, 4.871, 20.595], [3.655, 5.821, 20.248], [0.073, 7.524, 20.679], [9.017, 10.028, 20.109], [7.721, 8.444, 24.492], [8.007, 6.569, 21.954], [8.87, 5.496, 23.479], [5.387, 2.343, 22.492], [3.969, 3.198, 18.585], [2.411, 2.503, 22.843], [4.59, 5.783, 22.07], [8.858, 6.15, 18.682], [2.026, 5.409, 23.322], [2.675, 0.385, 24.084], [8.179, 9.4, 22.01], [6.082, 4.265, 22.337], [-0.233, 9.361, 18.597], [3.139, 10.004, 21.652], [0.737, 4.391, 18.134], [9.954, 7.156, 23.965], [3.87, 9.323, 23.554], [4.599, 5.736, 16.344], [9.404, 7.926, 17.569], [4.328, 4.044, 24.399], [5.188, 0.404, 24.045], [7.715, 3.683, 23.383], [5.598, 9.055, 18.084], [5.935, 2.259, 18.566], [4.78, 9.304, 20.074], [6.149, 10.72, 20.369], [9.082, 2.188, 23.262], [9.029, 1.263, 19.114], [-0.098, 0.738, 23.872], [2.827, 6.536, 16.126], [7.793, 2.781, 19.705], [6.524, 0.503, 22.419], [0.358, 2.472, 18.801], [5.379, 7.298, 20.184], [2.573, 7.736, 23.78], [1.384, 0.607, 22.351], [1.782, 2.029, 15.034], [0.99, 7.214, 22.573], [5.495, 9.157, 22.152], [0.107, 2.22, 21.8], [10.187, 5.415, 21.897], [0.532, 9.183, 22.688], [0.185, 1.991, 16.899], [6.554, 2.788, 17.162], [7.84, 3.438, 17.704], [3.109, 2.589, 15.666], [0.858, 6.997, 18.223], [9.322, 8.215, 13.803], [4.611, 9.873, 12.69], [9.574, 3.727, 19.858], [7.582, 8.382, 16.659], [8.018, 8.438, 19.367], [6.714, 1.78, 16.102], [3.022, 9.345, 16.042], [5.246, 7.692, 16.006], [4.647, 0.724, 11.955], [4.033, 2.776, 14.458], [9.83, 1.839, 14.524], [-0.12, 8.128, 14.852], [2.548, 2.388, 12.112], [4.729, 10.006, 14.162], [0.256, 2.511, 15.438], [6.274, 6.574, 17.85], [3.641, 1.66, 16.718], [6.201, 7.996, 17.184], [10.168, 6.776, 15.816], [7.889, 10.564, 14.318], [5.92, 9.215, 12.148]]}, "run_times": ["melt and quench of 2 cells with the learned potential PET-MAD, 64 runs (169 atoms): 2,009 to 7,471 s each on 4 vCPUs (AMD EPYC, Intel Xeon).", "r²SCAN relaxation, 128 runs (169 atoms): 152 to 1,384 s each on 16 vCPUs (AMD EPYC, Intel Xeon).", "HSE06 single point, 4 runs (169 atoms): 619 to 763 s each on 16 vCPUs (AMD EPYC)."]}